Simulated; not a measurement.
{"formula": "Mg3PtO2(BO3)2", "space_group": "C2/m", "property": "Seebeck coefficient against doping and temperature", "of": {"carriers": "electrons"}, "method": {"name": "Boltzmann equation at a constant relaxation time, on HSE06's bands with spin–orbit coupling", "program": "The DFT code and BoltzTraP2 26.3.1", "known_error": "In our only tests with gaps over 1 eV in r²SCAN, on three oxides and TiCoSb, whose gaps reach 2.2 eV, it fell short of all 14 measured coefficients, typically by a third. Our tests had bands that were fitted to HSE06's levels at fewer k-points. Our checks add no k-points between the lines that a note describes, so a value can occasionally be off by several times what they show, above all where many bands cross near an edge, as in a supercell."}, "notes": ["Each mass is that of one parabolic band with as many electrons and the same conductivity or Seebeck coefficient.", "While one sign of carrier conducts, the coefficient depends on how the relaxation time changes with energy, and not on its length. The second set of values has scattering in proportion to the density of states, which in doped crystals missed measurements by more, nearly always falling short, and sometimes had the wrong sign.", "Doping only moves the Fermi level in the static crystal's bands, which is crude at 10²¹ per cm³. Phonon drag and polarons are left out, and whether the crystal can be so doped or so heated isn't calculated.", "The remaining notes are on the crystal's structure and ground state.", "In our tests on compounds of Rh, Ir, Pd, Pt or Au with oxygen or a halogen, the gap in r²SCAN was typically 30 to 50% narrower than HSE06's, which may itself be too wide."], "caution": "Some of these results are doubtful; see the notes after them.", "structure": {"cell": {"a": 16.818, "b": 3.118, "c": 5.214, "beta": 90.37}, "sites": [["Mg", "2a", 0, 0, 0], ["Mg", "4i", 0.185, 0, 0.3338], ["Pt", "2d", 0, 0.5, 0.5], ["B", "4i", 0.3503, 0, 0.1572], ["O", "4i", 0.0589, 0, 0.342], ["O", "4i", 0.3088, 0, 0.38], ["O", "4i", 0.3223, 0, 0.9164], ["O", "4i", 0.4363, 0, 0.1704]], "relaxed_in": "r²SCAN", "starting_structure": "a calculated one from the Open Quantum Materials Database"}, "values": {"net_doping_per_cm3": [1e+18, 1e+19, 1e+20, 1e+21], "seebeck_coefficient_microvolt_per_K": {"300 K": [-790, -591, -393, -194], "600 K": [-834, -635, -437, -237], "900 K": [-849, -650, -452, -251]}, "seebeck_coefficient_with_scattering_by_density_of_states_microvolt_per_K": {"300 K": [-848, -650, -452, -259], "600 K": [-874, -676, -477, -273], "900 K": [-872, -673, -474, -271]}, "seebeck_coefficient_by_axis_microvolt_per_K": {"best conducting": {"300 K": [-791, -593, -394, -196], "600 K": [-832, -634, -435, -234], "900 K": [-844, -645, -447, -245]}, "second": {"300 K": [-778, -580, -381, -178], "600 K": [-838, -640, -442, -245], "900 K": [-877, -679, -481, -283]}, "third": {"300 K": [-780, -582, -384, -194], "600 K": [-881, -683, -485, -290], "900 K": [-893, -694, -496, -294]}}, "conductivity_over_relaxation_time_1e18_per_ohm_m_s": {"300 K": [0.0039, 0.039, 0.39, 3.7], "600 K": [0.0033, 0.033, 0.33, 3.2], "900 K": [0.0031, 0.031, 0.31, 3.0]}, "conductivity_over_relaxation_time_by_axis_1e18_per_ohm_m_s": {"best conducting": {"300 K": [0.01, 0.1, 1.0, 9.5], "600 K": [0.0087, 0.087, 0.87, 8.5], "900 K": [0.008, 0.079, 0.79, 7.8]}, "second": {"300 K": [0.0014, 0.014, 0.14, 1.3], "600 K": [0.0011, 0.011, 0.11, 1.1], "900 K": [0.0011, 0.011, 0.11, 1.1]}, "third": {"300 K": [0.00016, 0.0016, 0.016, 0.14], "600 K": [0.00016, 0.0016, 0.016, 0.16], "900 K": [0.00019, 0.0019, 0.019, 0.19]}}, "fermi_level_above_the_conduction_band_bottom_eV": {"300 K": [-0.19, -0.13, -0.07, -0.01], "600 K": [-0.42, -0.3, -0.18, -0.05], "900 K": [-0.65, -0.47, -0.29, -0.1]}, "conductivity_mass_in_electron_masses": {"300 K": [7.2, 7.2, 7.2, 7.7], "600 K": [8.5, 8.5, 8.5, 8.7], "900 K": [9.1, 9.1, 9.1, 9.3]}, "seebeck_mass_in_electron_masses": {"300 K": [9.9, 9.9, 9.8, 9.1], "600 K": [7.0, 7.0, 6.9, 6.5], "900 K": [5.2, 5.2, 5.2, 4.9]}, "highest_power_factor_over_relaxation_time_1e10_W_per_m_K2_s": {"300 K": 14, "600 K": 18, "900 K": 19}, "doping_at_that_power_factor_per_cm3": {"300 K": 1e+21, "600 K": 1e+21, "900 K": 1e+21}, "seebeck_coefficient_at_that_power_factor_microvolt_per_K": {"300 K": -194, "600 K": -237, "900 K": -251}, "gap_of_these_bands_eV": 4.16}, "ground_state": {"method": "r²SCAN", "program": "dft", "energy_above_hull_meV_per_atom": 0, "magnetic_order": "none"}, "notes_on_the_results": {"notes": ["The electrons are so heavy that they may hop rather than move in bands, which the calculation assumes.", "HSE06's levels were calculated at every k-point. A rough fit to them, from r²SCAN's bands, served only to choose the first of those k-points.", "The bands have a gap of 4.16 eV, against a gap of 2.80 eV in r²SCAN with spin–orbit coupling.", "Within 0.3 eV of their bottom, the conduction bands have minima at a point near k = (0.09, 0.36, 0.1) (2 valleys) and at the zone-boundary point k = (1, 0, −0.5) (one valley, 0.10 eV higher). Here k is in the reciprocal axes of the conventional cell. Valleys with a barrier of under 15 meV between them count as one. Where two bands cross, the interpolation can make the crossing look like a valley.", "The sums count the calculated bands' states within 1.2 eV of the band edges, with BoltzTraP2's limit on the Fermi function's argument (fd._FD_XMAX) set to 60. For the second set, our script finds the mean squared velocity at each energy in bins of 0.005 meV, on up to eight randomly shifted k-meshes.", "BoltzTraP2 interpolated the bands from 954 k-points that symmetry leaves distinct, and misses further points near the edges by about 1 meV. The crystal's lattice planes lie up to 8.4 Å apart, so each k-point near a band edge was put on a line of 16 across the zone, at right angles to those planes. As a check, the sums were repeated with lines of half as many, and with a Fourier series that is smoother from one line to the next, each time with other random shifts. That changes the given tables of Seebeck coefficients and conductivities by 1% or less, with a coefficient's size taken as at least 86 μV/K and at most 500.", "The values without an axis are for grains of all orientations side by side. In so low a symmetry the axes are the conductivity's principal ones, which are found anew at each doping and temperature. It can conduct under 5% as well along the third as it does at best, so the coefficient there is of little use.", "The highest power factor is sought among the dopings of 10¹⁷ to 10²¹ per cm³ that give the coefficient the carriers' own sign, and leave the Fermi level within 0.5 eV of the gap. At 300, 600 and 900 K it is still rising at one of those limits."]}, "run_times": {"this_property": ["r²SCAN+SOC single point with band energies, 6 runs (14 atoms, 60 k-points): from 6 s (bands at 13 k-points) to 13 s (bands at 73 k-points) on 16 vCPUs (AMD EPYC), summing to 66 s.", "Gaussian-process model of a hybrid's correction to the bands, 4 runs: 1 to 2 s each on 4 vCPUs (AMD EPYC), summing to 6 s.", "HSE06+SOC single point with band energies, 3 runs (14 atoms, 36 k-points, light settings): from 34 s (bands at 12 k-points) to 55 s (bands at 18 k-points) on 16 vCPUs (AMD EPYC), summing to 2.2 min.", "HSE06+SOC single point with band energies, 8 runs (14 atoms, 36 k-points, light settings): from 2.8 min (bands at 47 k-points) to 10 min (bands at 150 k-points) on 16 vCPUs (Intel Xeon), summing to 47 min.", "BoltzTraP2, band interpolation and Boltzmann transport, 3 runs (14 atoms, 8 bands): from 21 s (482 irreducible k-points) to 58 s (954 irreducible k-points) on 4 vCPUs (AMD EPYC), summing to 1.8 min.", "BoltzTraP2, band interpolation and search for valleys (14 atoms, 8 bands, 287 irreducible k-points): 4 s on 4 vCPUs (AMD EPYC).", "Together these used 14 vCPU-hours."]}}